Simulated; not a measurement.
{"formula": "CaYIr2Ge4", "space_group": "Immm", "property": "Mössbauer parameters", "of": {"nucleus": "193Ir"}, "method": {"name": "r²SCAN", "program": "dft", "known_error": "These runs use's own PAW data, which differ from the ground state's."}, "notes": ["Spin–orbit coupling is left out, which can move the gradients at and beside Ir. In our tests it moved some heavy elements' by next to nothing, and Bi's in Bi₂Se₃ by over half.", "The line was fitted to shifts from −2.26 to +0.26 mm/s, so one outside that range may be further off."], "structure": {"cell": {"a": 4.278, "b": 8.913, "c": 15.903}, "sites": [["Ca", "4i", 0, 0, 0.2059], ["Y", "4g", 0, 0.2452, 0], ["Ir", "8l", 0, 0.2496, 0.3565], ["Ge", "4i", 0, 0, 0.4216], ["Ge", "4j", 0.5, 0, 0.0775], ["Ge", "8l", 0, 0.3482, 0.2009]], "relaxed_in": "r²SCAN", "starting_structure": "a calculated one from the Open Quantum Materials Database"}, "values": {"sites": {"Ir": {"isomer_shift_mm_per_s": 0.28, "quadrupole_splitting_mm_per_s": -3.21, "Vzz_1e21_V_per_m2": -20.5, "asymmetry": 0.31, "Vzz_axis": "at 37° to its shortest bond (to Ge)"}}}, "ground_state": {"method": "r²SCAN", "program": "dft", "energy_above_hull_meV_per_atom": 28, "magnetic_order": "none"}, "notes_on_the_results": {"notes": ["The parameters are for atoms at rest. Velocities are for the γ ray of 73 keV. The splitting has the sign of eQVzz, for the ground level's tabulated quadrupole moment Q of +751 mb (Stone, IAEA, INDC(NDS)-0833, 2021).", "By Löwdin's projections in the DFT code, Ir's d orbitals hold 8.11 electrons, and dxy + dx²−y² − (dxz + dyz)/2 − dz² is 0.00, with z along the axis of Vzz. These counts move charge from anions to cations, so they compare only between sites with like neighbours, and to about 0.03 electron. A positive imbalance makes Vzz more positive, but uneven p orbitals, which aren't counted, often outweigh it.", "The isomer shift is against Ir metal, from the density at the nucleus by a straight line that is fitted to the measured shifts of 7 sites. So few sites make the known error itself unsure, and five of them are complex ions, which we calculated in salts of our own choice."]}, "run_times": {"this_property": ["r²SCAN single point with electric field gradients (16 atoms, 640 k-points): 2.5 min on 4 vCPUs (Intel Xeon).", "r²SCAN single point with electric field gradients on a coarser k-mesh as a check (16 atoms, 288 k-points): 69 s on 4 vCPUs (Intel Xeon).", "r²SCAN single point (16 atoms, 288 k-points): 20 s on 16 vCPUs (AMD EPYC).", "Together these used 20 vCPU-minutes."]}}